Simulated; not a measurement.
{"material": "amorphous Ge₄₄As₈Se₃₁Te₁₇", "nominal_atomic_percent": {"As": 8.0, "Ge": 44.0, "Se": 31.0, "Te": 17.0}, "how_its_cells_were_made": "A learned potential (a NEP) cooled 6 melts of about 100 atoms (starting temperature 1200 K) at 0.7 K/ps, under 0.3 GPa, and another, PET-MAD, annealed them. VASP, in r²SCAN+rVV10 without spin, then relaxed each glass's atoms and volume at 0 K. The melts were cooled under a load, which was chosen to bring six trial glasses near their measured densities. So fast a quench leaves more disorder than a real glass has, and the composition may really crystallise or unmix.", "cells": 6, "density": {"method": "The volume that VASP's r²SCAN+rVV10 gave after the learned potential's quench.", "known_error": "It was about 4% under the measured density in 32 chalcogenide glasses and films.", "g_per_cm3": 5.01}, "thermal_conductivity": {"method": "Calculated by the harmonic theory of Allen and Feldman, in r²SCAN+rVV10 without spin, by our plane-wave PAW DFT code. That relaxed each cell's atoms again at its volume, to 0.003 eV/Å, and found its force constants by perturbation theory, at 300 eV and Γ. They were interpolated to 4×4×4 wavevectors, with the long-ranged forces of the Born charges. Those forces are left out in cells 3, 4, 5 and 6, where the filled and empty levels at that k-point, which may be a defect's, lie within 0.5 eV, and the levels there are smeared by 0.05 eV. A mode's diffusivity sums its couplings to the others by the heat flux, and we gave that sum's delta function a Gaussian's standard deviation of 0.39 to 0.4 meV, which is four spacings of the lower half of the modes. The modes have Bose–Einstein statistics, and the structure is frozen at every temperature. Anharmonicity, the long free paths of sound waves, any electrons' heat and a film's interfaces are left out.", "known_error": "It usually reads low, and it failed its check on changes. For about 35 chalcogenide glasses and films at room temperature, it gave a median of about 0.75 of the measured value, and 0.6 to 1.15 for eight in ten. Most bulk selenides read about 0.7, as did Ge₂Sb₂Te₅, the best-measured film, while one laboratory's films and two Te-rich glasses mostly read high. It followed the changes among bulk Ge–Ga–Se glasses, but among like tellurides it did worse than assuming none. Other temperatures are unchecked, and many such glasses soften or crystallise below 600 K.", "numerical_tests": "In tests on about ten chalcogenide cells, another k-point moved the value at 300 K by up to 4%, and the recommended 500 eV by about 1% at most. Leaving out the Born charges' forces lowered it by 2 to 6%. VASP's force constants, with our own sum, gave 7% more in one cell. Twice the atoms moved GeSe₂'s by −1 ± 3%.", "at_300_k_w_per_m_k": 0.182, "its_standard_error_over_the_cells": 0.003, "by_cell_at_300_k_w_per_m_k": {"1": 0.18, "2": 0.179, "3": 0.194, "4": 0.176, "5": 0.183, "6": 0.176}, "thermal_diffusivity_at_300_k_mm2_per_s": 0.128, "by_temperature_w_per_m_k": {"100 K": 0.164, "150 K": 0.174, "200 K": 0.178, "250 K": 0.18, "300 K": 0.182, "400 K": 0.183, "500 K": 0.183, "600 K": 0.184}}, "minimum_thermal_conductivity": {"method": "Cahill and Pohl's formula, for comparison, with the speeds of sound from Voigt's averages of VASP's r²SCAN+rVV10 elastic constants. For those a learned potential proposed how the ions follow a strain.", "known_error": "It reads high. For about 35 chalcogenides, the value at 300 K was a median 1.3 times the measured one, and 1.1 to 2.1 for eight in ten. Such cells' Young's moduli average about 14% under the measured ones, so the speeds are probably a little low.", "longitudinal_and_transverse_speeds_km_per_s": [2.73, 1.52], "at_300_k_w_per_m_k": 0.34, "at_high_temperature_w_per_m_k": 0.35}, "thermodynamics": {"method": "Our harmonic sums over the same r²SCAN+rVV10 modes of our DFT code, at constant volume.", "known_error": "They weren't checked against measurements. They leave out anharmonicity, expansion, the glass transition and the configurational entropy.", "heat_capacity_j_per_g_k": {"100 K": 0.212, "150 K": 0.251, "200 K": 0.268, "250 K": 0.278, "300 K": 0.283, "400 K": 0.289, "500 K": 0.292, "600 K": 0.293}, "vibrational_entropy_at_300_k_j_per_k_and_mole_of_atoms": 41.2, "zero_point_energy_mev_per_atom": 25.4}, "vibrations": {"method": "Our sums over the same harmonic r²SCAN+rVV10 modes and Allen–Feldman diffusivities of our DFT code, with the cells pooled. A participation ratio is 1 where all atoms share a mode's energy equally.", "known_error": "They weren't checked against measurements. In four cells of various glasses, VASP's wavenumbers agreed within about 5 cm⁻¹ (root mean square). So small a cell describes the lowest band poorly, and overstates a localised mode's participation ratio.", "columns": ["per cent of the modes", "their mean diffusivity in mm²/s", "per cent of the conductivity at 300 K", "their mean participation ratio at Γ", "per cent of the infrared intensity at Γ, by the Born charges of cells 1 and 2"], "by_wavenumber_per_cm": {"0 to 20": [1.3, 0.691, 7.5, 0.25, 0.3], "20 to 40": [7.1, 0.339, 19.5, 0.42, 1.3], "40 to 60": [10.7, 0.254, 22.2, 0.46, 2.8], "60 to 80": [12.7, 0.191, 19.6, 0.48, 5.1], "80 to 100": [11.1, 0.141, 12.6, 0.48, 5.8], "100 to 120": [7.8, 0.096, 6.0, 0.37, 5.9], "120 to 140": [5.3, 0.058, 2.5, 0.27, 5.9], "140 to 160": [5.1, 0.043, 1.7, 0.2, 7.9], "160 to 180": [6.2, 0.041, 1.9, 0.21, 7.5], "180 to 200": [6.6, 0.035, 1.8, 0.17, 10.9], "200 to 220": [6.2, 0.033, 1.5, 0.17, 10.0], "220 to 240": [6.2, 0.03, 1.4, 0.16, 12.4], "240 to 260": [5.8, 0.023, 1.0, 0.13, 9.9], "260 to 280": [5.2, 0.016, 0.6, 0.1, 9.0], "280 to 300": [2.5, 0.005, 0.1, 0.05, 4.4], "300 to 320": [0.2, 0.002, 0.0, 0.03, 1.0]}}, "run_times": ["r²SCAN+rVV10 relaxation, perturbation theory with a field and Allen–Feldman sums in our DFT code, 2 runs (100 atoms): 910 to 1,078 s each on 16 vCPUs (AMD EPYC).", "r²SCAN+rVV10 relaxation, perturbation theory and Allen–Feldman sums in our DFT code, 4 runs (100 atoms): 792 to 1,000 s each on 16 vCPUs (AMD EPYC)."]}